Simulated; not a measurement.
{"series": "H beside an impurity on one Si site of Si₀.₇₅Ge₀.₂₅ (at Si88) in a stack of SiO₂ on strained Si₀.₇₅Ge₀.₂₅(001), by the impurity", "what_changes": "the impurity", "about": "These values are gathered from the members' own records, and the series may have further members that aren't given here. A pair of members is compared in the methods that have both. The methods disagree on it if two put it in opposite orders, each by more than any stated margin, and it's otherwise too close to tell if one is within that margin. Signs are counted likewise. A percentage is null where the mean size is within the margin. Agreement between methods doesn't show that they're right.", "quantities": [{"quantity": "the binding energy against the free atoms or radicals, in eV, with the Fermi level at mid-gap in Si₀.₇₅Ge₀.₂₅", "methods_and_checks": ["Plane-wave PAW DFT, with waves that fade out about a cutoff of 510 eV and end at 561, the one k-point (¼, ¼, ¼) and 0.01 eV of Gaussian smearing. The meta-GGA r²SCAN and the screened hybrid HSE06 each relaxed all the atoms, at a fixed lattice. The learned potential PET-MAD proposed the forms. Each defect is in its lowest held charge, and a group such as OH is whole unless a note says otherwise. A layer's band edges are calculated apart, in the same functional on a k-mesh, and lined up by the potential at its inner atoms. They are the bulk material's, and lack a thin layer's confinement, though a monolayer's are those of the lone sheet. A crystal's have r²SCAN's shift from spin–orbit coupling, which nothing else has, and a glass's lie in the tails of its bands. Against 10 measured activation energies of H₂'s reaction with dangling bonds and of the H's loss, with zero-point terms, HSE06 was 0.35 eV off on average (16% of their size). That missed our marks, but beat predicting no change between like cases. The others' mean misses were: HISS 0.36 eV (17%), r²SCAN 0.39 eV (18%). At the Si and Ge of a channel, its barriers counted from H₂ in the gas were on average 0.33 eV too low (21%), and its energies to free an H atom 0.48 eV too high (18%). Some of the measured barriers count from H₂ dissolved in the oxide, which could move that first error by 0.1 eV (6%) either way. Those are all in Si, SiGe, SiC or SiO₂, and no other material's, passivant's or step's energy was checked. r²SCAN's anharmonic X–H stretches were on average 2.6% from 12 measured ones, some of them on free surfaces. That failed our check, as it did no better between like cases than predicting no change. Against 10 measured levels of dangling bonds at Si and SiC under SiO₂, HSE06 was 0.58 eV off on average (28% of the gap). That failed our check, as it did no better between like cases than predicting no change. On Si its +1/0 levels were on average 0.31 eV too low (28%), and its 0/−1 levels 0.13 eV too high (12%). On SiC those of a C adatom over a second-layer C, which may not be the measured centre, were 2.01 eV too high (62%). Against 46 measured levels of main-group defects in bulk crystals, placed in the middle of such stacks' channels, HSE06 gave a value for 43, and was 0.13 eV off on average (7% of the gap). That missed our marks, but beat predicting no change between like cases. Against 24 measured levels of transition metals placed likewise, HSE06 was 0.18 eV off on average (13% of the gap). That passed our check. Against 9 measured levels in insulators, which are less surely assigned, HSE06 gave a value for 7, and was 0.54 eV off on average (8% of the insulator's calculated gap), mostly too low. That missed our marks, but beat predicting no change between like cases. Against 36 measured valence offsets at insulators, HSE06 was 0.73 eV off on average (36% of their size), mostly too low. That missed our marks, but beat predicting no change between like cases. HSE06's isotropic hyperfine couplings were a median of 22% from 9 measured ones. That missed our marks, but beat predicting no change between like cases. On SiO₂ on strained Si₀.₇₅Ge₀.₂₅(001): The disorder of so small a cell leaves a built-in field of about 0.5 V/nm in the film, in HSE06, which shifts its levels with depth. The alloy's order has two planes of pure Si and two of half Ge in turn, which a trend with depth will follow. The three planes beside interface 2 have no Ge."], "members": [{"member": "Al", "note": "At mid-gap HSE06 has the charge −1 when bare, and 0 with the passivant. In HSE06's charge −1 and −2 the passivant isn't bonded to Al209, as it is in the rest. A level between the two sorts moves the passivant, which may have a barrier.", "HSE06": 1.78, "HISS": 1.93, "r²SCAN": 1.8}, {"member": "As", "note": "At mid-gap HSE06 has the charge +1 when bare, and 0 with the passivant. In HSE06's charge 0 the passivant isn't bonded to As209, as it is in the rest. A level between the two sorts moves the passivant, which may have a barrier.", "HSE06": 1.24, "HISS": 1.12, "r²SCAN": 1.43}, {"member": "Au", "note": "At mid-gap HSE06 has the charge −1 when bare, and −1 with the passivant. Bare: In charge +1 the atoms ended in different forms in HSE06 and r²SCAN, so part of their difference is one of structure. With the passivant: In charge 0 the atoms ended in different forms in HSE06 and r²SCAN, so part of their difference is one of structure.", "HSE06": 1.86, "HISS": 1.92, "r²SCAN": 2.0}, {"member": "B", "note": "At mid-gap HSE06 has the charge −1 when bare, and 0 with the passivant. With the passivant: In charge −2 the atoms ended in different forms in HSE06 and r²SCAN, so part of their difference is one of structure.", "HSE06": 1.64, "HISS": 1.82, "r²SCAN": 1.7}, {"member": "C", "note": "With the passivant: In charge +1 the atoms ended in different forms in HSE06 and r²SCAN, so part of their difference is one of structure.", "HSE06": 2.01, "HISS": 2.1, "r²SCAN": 2.19}, {"member": "Cu", "note": "At mid-gap HSE06 has the charge −1 when bare, and 0 with the passivant. With the passivant: In charge −2 the atoms ended in different forms in HSE06 and r²SCAN, so part of their difference is one of structure.", "HSE06": 2.54, "HISS": 2.76, "r²SCAN": 2.46}, {"member": "In", "note": "At mid-gap HSE06 has the charge −1 when bare, and 0 with the passivant. Bare: In HSE06's charge 0 the unpaired carrier is diffuse, with 55% of its spin near the defect and at most 14% on any atom, and the level 0/−1 lies near or past a band edge. So that may be a shallow state which this small cell confines, and whose depth it can't give.", "HSE06": 1.79, "HISS": 1.9, "r²SCAN": 1.82}, {"member": "N", "note": "At mid-gap HSE06 has the charge −1 when bare, and 0 with the passivant. In HSE06's charge 0 the passivant isn't bonded to N209, as it is in the rest. A level between the two sorts moves the passivant, which may have a barrier. With the passivant: In charge 0 the atoms ended in different forms in HSE06 and r²SCAN, so part of their difference is one of structure.", "HSE06": 2.96, "HISS": 3.15, "r²SCAN": 2.84}, {"member": "P", "note": "At mid-gap HSE06 has the charge +1 when bare, and 0 with the passivant. In HSE06's charge +2 and 0 the passivant isn't bonded to P209, as it is in the rest. A level between the two sorts moves the passivant, which may have a barrier. With the passivant: In charge 0 the atoms ended in different forms in HSE06 and r²SCAN, so part of their difference is one of structure.", "HSE06": 1.34, "HISS": 1.34, "r²SCAN": 1.49}, {"member": "Pt", "note": "At mid-gap HSE06 has the charge 0 when bare, and −1 with the passivant. With the passivant: In charge −2 the atoms ended in different forms in HSE06 and r²SCAN, so part of their difference is one of structure.", "HSE06": 2.51, "HISS": 2.51, "r²SCAN": 2.52}, {"member": "S", "note": "At mid-gap HSE06 has the charge +1 when bare, and +1 with the passivant.", "HSE06": 2.78, "HISS": 2.92, "r²SCAN": 2.73}, {"member": "Se", "note": "At mid-gap HSE06 has the charge +1 when bare, and +1 with the passivant.", "HSE06": 2.53, "HISS": 2.69, "r²SCAN": 2.51}, {"member": "Ti", "note": "In HSE06's charge +1 and 0 the passivant isn't bonded to Ti209, as it is in the rest. A level between the two sorts moves the passivant, which may have a barrier. Bare: In HSE06 these atoms have left their sites in the clean stack, by up to 2.7 Å: in charge +1 and 0, Ti209 and Ge91. The energies and levels of such a charge include that rearrangement. With the passivant: In HSE06 these atoms have left their sites in the clean stack, by up to 2.2 Å: in charge +1 and 0, Ti209. The energies and levels of such a charge include that rearrangement.", "HSE06": 2.04, "HISS": 2.23, "r²SCAN": 2.18}], "agreement": {"margin": 0.05, "all methods": {"on_each_member's_sign": {"agree": 13, "disagree": 0}, "on_each_pair's_order": {"agree": 71, "disagree": 1, "too_close_to_tell": 6}}, "HISS against HSE06": {"on_each_member's_sign": {"agree": 13, "disagree": 0}, "on_each_pair's_order": {"agree": 71, "disagree": 0, "too_close_to_tell": 7}, "mean_difference": 0.105, "mean_absolute_difference_as_percent_of_the_mean_size": 6.0, "mean_absolute_difference_in_changes_between_members_as_percent_of_their_mean_size": 17.2}, "r²SCAN against HSE06": {"on_each_member's_sign": {"agree": 13, "disagree": 0}, "on_each_pair's_order": {"agree": 73, "disagree": 0, "too_close_to_tell": 5}, "mean_difference": 0.05, "mean_absolute_difference_as_percent_of_the_mean_size": 4.4, "mean_absolute_difference_in_changes_between_members_as_percent_of_their_mean_size": 19.0}}}, {"quantity": "the energy that passivation takes up, in eV, with atoms exchanged with their elements and the Fermi level at mid-gap in Si₀.₇₅Ge₀.₂₅", "methods_and_checks": ["Plane-wave PAW DFT, with waves that fade out about a cutoff of 510 eV and end at 561, the one k-point (¼, ¼, ¼) and 0.01 eV of Gaussian smearing. The meta-GGA r²SCAN and the screened hybrid HSE06 each relaxed all the atoms, at a fixed lattice. The learned potential PET-MAD proposed the forms. Each defect is in its lowest held charge, and a group such as OH is whole unless a note says otherwise. A layer's band edges are calculated apart, in the same functional on a k-mesh, and lined up by the potential at its inner atoms. They are the bulk material's, and lack a thin layer's confinement, though a monolayer's are those of the lone sheet. A crystal's have r²SCAN's shift from spin–orbit coupling, which nothing else has, and a glass's lie in the tails of its bands. Against 10 measured activation energies of H₂'s reaction with dangling bonds and of the H's loss, with zero-point terms, HSE06 was 0.35 eV off on average (16% of their size). That missed our marks, but beat predicting no change between like cases. The others' mean misses were: HISS 0.36 eV (17%), r²SCAN 0.39 eV (18%). At the Si and Ge of a channel, its barriers counted from H₂ in the gas were on average 0.33 eV too low (21%), and its energies to free an H atom 0.48 eV too high (18%). Some of the measured barriers count from H₂ dissolved in the oxide, which could move that first error by 0.1 eV (6%) either way. Those are all in Si, SiGe, SiC or SiO₂, and no other material's, passivant's or step's energy was checked. r²SCAN's anharmonic X–H stretches were on average 2.6% from 12 measured ones, some of them on free surfaces. That failed our check, as it did no better between like cases than predicting no change. Against 10 measured levels of dangling bonds at Si and SiC under SiO₂, HSE06 was 0.58 eV off on average (28% of the gap). That failed our check, as it did no better between like cases than predicting no change. On Si its +1/0 levels were on average 0.31 eV too low (28%), and its 0/−1 levels 0.13 eV too high (12%). On SiC those of a C adatom over a second-layer C, which may not be the measured centre, were 2.01 eV too high (62%). Against 46 measured levels of main-group defects in bulk crystals, placed in the middle of such stacks' channels, HSE06 gave a value for 43, and was 0.13 eV off on average (7% of the gap). That missed our marks, but beat predicting no change between like cases. Against 24 measured levels of transition metals placed likewise, HSE06 was 0.18 eV off on average (13% of the gap). That passed our check. Against 9 measured levels in insulators, which are less surely assigned, HSE06 gave a value for 7, and was 0.54 eV off on average (8% of the insulator's calculated gap), mostly too low. That missed our marks, but beat predicting no change between like cases. Against 36 measured valence offsets at insulators, HSE06 was 0.73 eV off on average (36% of their size), mostly too low. That missed our marks, but beat predicting no change between like cases. HSE06's isotropic hyperfine couplings were a median of 22% from 9 measured ones. That missed our marks, but beat predicting no change between like cases. On SiO₂ on strained Si₀.₇₅Ge₀.₂₅(001): The disorder of so small a cell leaves a built-in field of about 0.5 V/nm in the film, in HSE06, which shifts its levels with depth. The alloy's order has two planes of pure Si and two of half Ge in turn, which a trend with depth will follow. The three planes beside interface 2 have no Ge."], "members": [{"member": "Al", "note": "At mid-gap HSE06 has the charge −1 when bare, and 0 with the passivant. In HSE06's charge −1 and −2 the passivant isn't bonded to Al209, as it is in the rest. A level between the two sorts moves the passivant, which may have a barrier.", "HSE06": 0.48, "HISS": 0.33, "r²SCAN": 0.53}, {"member": "As", "note": "At mid-gap HSE06 has the charge +1 when bare, and 0 with the passivant. In HSE06's charge 0 the passivant isn't bonded to As209, as it is in the rest. A level between the two sorts moves the passivant, which may have a barrier.", "HSE06": 1.02, "HISS": 1.14, "r²SCAN": 0.91}, {"member": "Au", "note": "At mid-gap HSE06 has the charge −1 when bare, and −1 with the passivant. Bare: In charge +1 the atoms ended in different forms in HSE06 and r²SCAN, so part of their difference is one of structure. With the passivant: In charge 0 the atoms ended in different forms in HSE06 and r²SCAN, so part of their difference is one of structure.", "HSE06": 0.41, "HISS": 0.34, "r²SCAN": 0.34}, {"member": "B", "note": "At mid-gap HSE06 has the charge −1 when bare, and 0 with the passivant. With the passivant: In charge −2 the atoms ended in different forms in HSE06 and r²SCAN, so part of their difference is one of structure.", "HSE06": 0.62, "HISS": 0.44, "r²SCAN": 0.63}, {"member": "C", "note": "With the passivant: In charge +1 the atoms ended in different forms in HSE06 and r²SCAN, so part of their difference is one of structure.", "HSE06": 0.26, "HISS": 0.16, "r²SCAN": 0.14}, {"member": "Cu", "note": "At mid-gap HSE06 has the charge −1 when bare, and 0 with the passivant. With the passivant: In charge −2 the atoms ended in different forms in HSE06 and r²SCAN, so part of their difference is one of structure.", "HSE06": -0.27, "HISS": -0.5, "r²SCAN": -0.13}, {"member": "In", "note": "At mid-gap HSE06 has the charge −1 when bare, and 0 with the passivant. Bare: In HSE06's charge 0 the unpaired carrier is diffuse, with 55% of its spin near the defect and at most 14% on any atom, and the level 0/−1 lies near or past a band edge. So that may be a shallow state which this small cell confines, and whose depth it can't give.", "HSE06": 0.47, "HISS": 0.36, "r²SCAN": 0.51}, {"member": "N", "note": "At mid-gap HSE06 has the charge −1 when bare, and 0 with the passivant. In HSE06's charge 0 the passivant isn't bonded to N209, as it is in the rest. A level between the two sorts moves the passivant, which may have a barrier. With the passivant: In charge 0 the atoms ended in different forms in HSE06 and r²SCAN, so part of their difference is one of structure.", "HSE06": -0.7, "HISS": -0.89, "r²SCAN": -0.5}, {"member": "P", "note": "At mid-gap HSE06 has the charge +1 when bare, and 0 with the passivant. In HSE06's charge +2 and 0 the passivant isn't bonded to P209, as it is in the rest. A level between the two sorts moves the passivant, which may have a barrier. With the passivant: In charge 0 the atoms ended in different forms in HSE06 and r²SCAN, so part of their difference is one of structure.", "HSE06": 0.92, "HISS": 0.92, "r²SCAN": 0.84}, {"member": "Pt", "note": "At mid-gap HSE06 has the charge 0 when bare, and −1 with the passivant. With the passivant: In charge −2 the atoms ended in different forms in HSE06 and r²SCAN, so part of their difference is one of structure.", "HSE06": -0.25, "HISS": -0.25, "r²SCAN": -0.18}, {"member": "S", "note": "At mid-gap HSE06 has the charge +1 when bare, and +1 with the passivant.", "HSE06": -0.51, "HISS": -0.66, "r²SCAN": -0.4}, {"member": "Se", "note": "At mid-gap HSE06 has the charge +1 when bare, and +1 with the passivant.", "HSE06": -0.27, "r²SCAN": -0.17}, {"member": "Ti", "note": "In HSE06's charge +1 and 0 the passivant isn't bonded to Ti209, as it is in the rest. A level between the two sorts moves the passivant, which may have a barrier. Bare: In HSE06 these atoms have left their sites in the clean stack, by up to 2.7 Å: in charge +1 and 0, Ti209 and Ge91. The energies and levels of such a charge include that rearrangement. With the passivant: In HSE06 these atoms have left their sites in the clean stack, by up to 2.2 Å: in charge +1 and 0, Ti209. The energies and levels of such a charge include that rearrangement.", "HSE06": 0.22, "HISS": 0.03, "r²SCAN": 0.15}]}, {"quantity": "the level 0/−1 with the passivant, in eV over the valence edge of Si₀.₇₅Ge₀.₂₅", "methods_and_checks": ["Plane-wave PAW DFT, with waves that fade out about a cutoff of 510 eV and end at 561, the one k-point (¼, ¼, ¼) and 0.01 eV of Gaussian smearing. The meta-GGA r²SCAN and the screened hybrid HSE06 each relaxed all the atoms, at a fixed lattice. The learned potential PET-MAD proposed the forms. Each defect is in its lowest held charge, and a group such as OH is whole unless a note says otherwise. A layer's band edges are calculated apart, in the same functional on a k-mesh, and lined up by the potential at its inner atoms. They are the bulk material's, and lack a thin layer's confinement, though a monolayer's are those of the lone sheet. A crystal's have r²SCAN's shift from spin–orbit coupling, which nothing else has, and a glass's lie in the tails of its bands. Against 10 measured activation energies of H₂'s reaction with dangling bonds and of the H's loss, with zero-point terms, HSE06 was 0.35 eV off on average (16% of their size). That missed our marks, but beat predicting no change between like cases. The others' mean misses were: HISS 0.36 eV (17%), r²SCAN 0.39 eV (18%). At the Si and Ge of a channel, its barriers counted from H₂ in the gas were on average 0.33 eV too low (21%), and its energies to free an H atom 0.48 eV too high (18%). Some of the measured barriers count from H₂ dissolved in the oxide, which could move that first error by 0.1 eV (6%) either way. Those are all in Si, SiGe, SiC or SiO₂, and no other material's, passivant's or step's energy was checked. r²SCAN's anharmonic X–H stretches were on average 2.6% from 12 measured ones, some of them on free surfaces. That failed our check, as it did no better between like cases than predicting no change. Against 10 measured levels of dangling bonds at Si and SiC under SiO₂, HSE06 was 0.58 eV off on average (28% of the gap). That failed our check, as it did no better between like cases than predicting no change. On Si its +1/0 levels were on average 0.31 eV too low (28%), and its 0/−1 levels 0.13 eV too high (12%). On SiC those of a C adatom over a second-layer C, which may not be the measured centre, were 2.01 eV too high (62%). Against 46 measured levels of main-group defects in bulk crystals, placed in the middle of such stacks' channels, HSE06 gave a value for 43, and was 0.13 eV off on average (7% of the gap). That missed our marks, but beat predicting no change between like cases. Against 24 measured levels of transition metals placed likewise, HSE06 was 0.18 eV off on average (13% of the gap). That passed our check. Against 9 measured levels in insulators, which are less surely assigned, HSE06 gave a value for 7, and was 0.54 eV off on average (8% of the insulator's calculated gap), mostly too low. That missed our marks, but beat predicting no change between like cases. Against 36 measured valence offsets at insulators, HSE06 was 0.73 eV off on average (36% of their size), mostly too low. That missed our marks, but beat predicting no change between like cases. HSE06's isotropic hyperfine couplings were a median of 22% from 9 measured ones. That missed our marks, but beat predicting no change between like cases. On SiO₂ on strained Si₀.₇₅Ge₀.₂₅(001): The disorder of so small a cell leaves a built-in field of about 0.5 V/nm in the film, in HSE06, which shifts its levels with depth. The alloy's order has two planes of pure Si and two of half Ge in turn, which a trend with depth will follow. The three planes beside interface 2 have no Ge."], "members": [{"member": "Al", "note": "In HSE06 these two charges are never the lowest together. In HSE06's charge −1 and −2 the passivant isn't bonded to Al209, as it is in the rest. A level between the two sorts moves the passivant, which may have a barrier.", "HSE06": 1.82, "HISS": 2.27, "TASK": 1.75, "r²SCAN": 1.51}, {"member": "Au", "note": "Bare: In charge +1 the atoms ended in different forms in HSE06 and r²SCAN, so part of their difference is one of structure. With the passivant: In charge 0 the atoms ended in different forms in HSE06 and r²SCAN, so part of their difference is one of structure.", "HSE06": 0.35, "HISS": 0.48, "TASK": 0.2, "r²SCAN": 0.18}, {"member": "B", "note": "With the passivant: In charge −2 the atoms ended in different forms in HSE06 and r²SCAN, so part of their difference is one of structure.", "HSE06": 1.1, "HISS": 1.42, "r²SCAN": 0.76}, {"member": "C", "note": "With the passivant: In charge +1 the atoms ended in different forms in HSE06 and r²SCAN, so part of their difference is one of structure.", "HSE06": 0.63, "HISS": 0.92, "TASK": 0.42, "r²SCAN": 0.38}, {"member": "Cu", "note": "With the passivant: In charge −2 the atoms ended in different forms in HSE06 and r²SCAN, so part of their difference is one of structure.", "HSE06": 0.47, "HISS": 0.68, "TASK": 0.22, "r²SCAN": 0.16}, {"member": "N", "note": "In HSE06's charge 0 the passivant isn't bonded to N209, as it is in the rest. A level between the two sorts moves the passivant, which may have a barrier. With the passivant: In charge 0 the atoms ended in different forms in HSE06 and r²SCAN, so part of their difference is one of structure.", "HSE06": 1.22, "HISS": 1.5, "TASK": 0.96, "r²SCAN": 0.82}, {"member": "Pt", "note": "With the passivant: In charge −2 the atoms ended in different forms in HSE06 and r²SCAN, so part of their difference is one of structure.", "HSE06": 0.22, "HISS": 0.41, "TASK": 0.05, "r²SCAN": 0.08}, {"member": "S", "HSE06": 0.97, "HISS": 1.29, "r²SCAN": 0.76}, {"member": "Se", "HSE06": 1.05, "HISS": 1.38, "TASK": 0.95, "r²SCAN": 0.81}, {"member": "Ti", "note": "In HSE06's charge +1 and 0 the passivant isn't bonded to Ti209, as it is in the rest. A level between the two sorts moves the passivant, which may have a barrier. Bare: In HSE06 these atoms have left their sites in the clean stack, by up to 2.7 Å: in charge +1 and 0, Ti209 and Ge91. The energies and levels of such a charge include that rearrangement. With the passivant: In HSE06 these atoms have left their sites in the clean stack, by up to 2.2 Å: in charge +1 and 0, Ti209. The energies and levels of such a charge include that rearrangement.", "HSE06": 0.54, "HISS": 0.68, "TASK": 0.2, "r²SCAN": 0.26}]}, {"quantity": "the level −1/−2 with the passivant, in eV over the valence edge of Si₀.₇₅Ge₀.₂₅", "methods_and_checks": ["Plane-wave PAW DFT, with waves that fade out about a cutoff of 510 eV and end at 561, the one k-point (¼, ¼, ¼) and 0.01 eV of Gaussian smearing. The meta-GGA r²SCAN and the screened hybrid HSE06 each relaxed all the atoms, at a fixed lattice. The learned potential PET-MAD proposed the forms. Each defect is in its lowest held charge, and a group such as OH is whole unless a note says otherwise. A layer's band edges are calculated apart, in the same functional on a k-mesh, and lined up by the potential at its inner atoms. They are the bulk material's, and lack a thin layer's confinement, though a monolayer's are those of the lone sheet. A crystal's have r²SCAN's shift from spin–orbit coupling, which nothing else has, and a glass's lie in the tails of its bands. Against 10 measured activation energies of H₂'s reaction with dangling bonds and of the H's loss, with zero-point terms, HSE06 was 0.35 eV off on average (16% of their size). That missed our marks, but beat predicting no change between like cases. The others' mean misses were: HISS 0.36 eV (17%), r²SCAN 0.39 eV (18%). At the Si and Ge of a channel, its barriers counted from H₂ in the gas were on average 0.33 eV too low (21%), and its energies to free an H atom 0.48 eV too high (18%). Some of the measured barriers count from H₂ dissolved in the oxide, which could move that first error by 0.1 eV (6%) either way. Those are all in Si, SiGe, SiC or SiO₂, and no other material's, passivant's or step's energy was checked. r²SCAN's anharmonic X–H stretches were on average 2.6% from 12 measured ones, some of them on free surfaces. That failed our check, as it did no better between like cases than predicting no change. Against 10 measured levels of dangling bonds at Si and SiC under SiO₂, HSE06 was 0.58 eV off on average (28% of the gap). That failed our check, as it did no better between like cases than predicting no change. On Si its +1/0 levels were on average 0.31 eV too low (28%), and its 0/−1 levels 0.13 eV too high (12%). On SiC those of a C adatom over a second-layer C, which may not be the measured centre, were 2.01 eV too high (62%). Against 46 measured levels of main-group defects in bulk crystals, placed in the middle of such stacks' channels, HSE06 gave a value for 43, and was 0.13 eV off on average (7% of the gap). That missed our marks, but beat predicting no change between like cases. Against 24 measured levels of transition metals placed likewise, HSE06 was 0.18 eV off on average (13% of the gap). That passed our check. Against 9 measured levels in insulators, which are less surely assigned, HSE06 gave a value for 7, and was 0.54 eV off on average (8% of the insulator's calculated gap), mostly too low. That missed our marks, but beat predicting no change between like cases. Against 36 measured valence offsets at insulators, HSE06 was 0.73 eV off on average (36% of their size), mostly too low. That missed our marks, but beat predicting no change between like cases. HSE06's isotropic hyperfine couplings were a median of 22% from 9 measured ones. That missed our marks, but beat predicting no change between like cases. On SiO₂ on strained Si₀.₇₅Ge₀.₂₅(001): The disorder of so small a cell leaves a built-in field of about 0.5 V/nm in the film, in HSE06, which shifts its levels with depth. The alloy's order has two planes of pure Si and two of half Ge in turn, which a trend with depth will follow. The three planes beside interface 2 have no Ge."], "members": [{"member": "Al", "note": "In HSE06 these two charges are never the lowest together. In HSE06's charge −1 and −2 the passivant isn't bonded to Al209, as it is in the rest. A level between the two sorts moves the passivant, which may have a barrier.", "HISS": 0.8, "r²SCAN": 0.36}, {"member": "Au", "note": "Bare: In charge +1 the atoms ended in different forms in HSE06 and r²SCAN, so part of their difference is one of structure. With the passivant: In charge 0 the atoms ended in different forms in HSE06 and r²SCAN, so part of their difference is one of structure.", "HSE06": 0.87, "HISS": 1.08, "TASK": 0.73, "r²SCAN": 0.68}, {"member": "B", "note": "With the passivant: In charge −2 the atoms ended in different forms in HSE06 and r²SCAN, so part of their difference is one of structure.", "HSE06": 1.21, "HISS": 1.57, "TASK": 1.36, "r²SCAN": 1.09}, {"member": "Cu", "note": "With the passivant: In charge −2 the atoms ended in different forms in HSE06 and r²SCAN, so part of their difference is one of structure.", "HSE06": 0.74, "HISS": 0.98, "TASK": 0.57, "r²SCAN": 0.49}, {"member": "Pt", "note": "With the passivant: In charge −2 the atoms ended in different forms in HSE06 and r²SCAN, so part of their difference is one of structure.", "HSE06": 1.1, "HISS": 1.3, "TASK": 0.97}]}, {"quantity": "the level +1/0 with the passivant, in eV over the valence edge of Si₀.₇₅Ge₀.₂₅", "methods_and_checks": ["Plane-wave PAW DFT, with waves that fade out about a cutoff of 510 eV and end at 561, the one k-point (¼, ¼, ¼) and 0.01 eV of Gaussian smearing. The meta-GGA r²SCAN and the screened hybrid HSE06 each relaxed all the atoms, at a fixed lattice. The learned potential PET-MAD proposed the forms. Each defect is in its lowest held charge, and a group such as OH is whole unless a note says otherwise. A layer's band edges are calculated apart, in the same functional on a k-mesh, and lined up by the potential at its inner atoms. They are the bulk material's, and lack a thin layer's confinement, though a monolayer's are those of the lone sheet. A crystal's have r²SCAN's shift from spin–orbit coupling, which nothing else has, and a glass's lie in the tails of its bands. Against 10 measured activation energies of H₂'s reaction with dangling bonds and of the H's loss, with zero-point terms, HSE06 was 0.35 eV off on average (16% of their size). That missed our marks, but beat predicting no change between like cases. The others' mean misses were: HISS 0.36 eV (17%), r²SCAN 0.39 eV (18%). At the Si and Ge of a channel, its barriers counted from H₂ in the gas were on average 0.33 eV too low (21%), and its energies to free an H atom 0.48 eV too high (18%). Some of the measured barriers count from H₂ dissolved in the oxide, which could move that first error by 0.1 eV (6%) either way. Those are all in Si, SiGe, SiC or SiO₂, and no other material's, passivant's or step's energy was checked. r²SCAN's anharmonic X–H stretches were on average 2.6% from 12 measured ones, some of them on free surfaces. That failed our check, as it did no better between like cases than predicting no change. Against 10 measured levels of dangling bonds at Si and SiC under SiO₂, HSE06 was 0.58 eV off on average (28% of the gap). That failed our check, as it did no better between like cases than predicting no change. On Si its +1/0 levels were on average 0.31 eV too low (28%), and its 0/−1 levels 0.13 eV too high (12%). On SiC those of a C adatom over a second-layer C, which may not be the measured centre, were 2.01 eV too high (62%). Against 46 measured levels of main-group defects in bulk crystals, placed in the middle of such stacks' channels, HSE06 gave a value for 43, and was 0.13 eV off on average (7% of the gap). That missed our marks, but beat predicting no change between like cases. Against 24 measured levels of transition metals placed likewise, HSE06 was 0.18 eV off on average (13% of the gap). That passed our check. Against 9 measured levels in insulators, which are less surely assigned, HSE06 gave a value for 7, and was 0.54 eV off on average (8% of the insulator's calculated gap), mostly too low. That missed our marks, but beat predicting no change between like cases. Against 36 measured valence offsets at insulators, HSE06 was 0.73 eV off on average (36% of their size), mostly too low. That missed our marks, but beat predicting no change between like cases. HSE06's isotropic hyperfine couplings were a median of 22% from 9 measured ones. That missed our marks, but beat predicting no change between like cases. On SiO₂ on strained Si₀.₇₅Ge₀.₂₅(001): The disorder of so small a cell leaves a built-in field of about 0.5 V/nm in the film, in HSE06, which shifts its levels with depth. The alloy's order has two planes of pure Si and two of half Ge in turn, which a trend with depth will follow. The three planes beside interface 2 have no Ge."], "members": [{"member": "As", "note": "In HSE06's charge 0 the passivant isn't bonded to As209, as it is in the rest. A level between the two sorts moves the passivant, which may have a barrier.", "HSE06": -0.06, "HISS": 0.17, "TASK": -0.37, "r²SCAN": -0.27}, {"member": "Au", "note": "Bare: In charge +1 the atoms ended in different forms in HSE06 and r²SCAN, so part of their difference is one of structure. With the passivant: In charge 0 the atoms ended in different forms in HSE06 and r²SCAN, so part of their difference is one of structure.", "HSE06": -0.16, "HISS": -0.01, "TASK": -0.35, "r²SCAN": -0.26}, {"member": "C", "note": "With the passivant: In charge +1 the atoms ended in different forms in HSE06 and r²SCAN, so part of their difference is one of structure.", "HSE06": -0.13, "HISS": 0.02, "TASK": -0.68, "r²SCAN": -0.39}, {"member": "P", "note": "In HSE06 these two charges are never the lowest together. In HSE06's charge +2 and 0 the passivant isn't bonded to P209, as it is in the rest. A level between the two sorts moves the passivant, which may have a barrier. With the passivant: In charge 0 the atoms ended in different forms in HSE06 and r²SCAN, so part of their difference is one of structure.", "HSE06": -0.06, "HISS": 0.07, "TASK": -0.27, "r²SCAN": -0.21}, {"member": "Pt", "note": "With the passivant: In charge −2 the atoms ended in different forms in HSE06 and r²SCAN, so part of their difference is one of structure.", "HSE06": -0.01, "HISS": 0.13, "TASK": -0.15, "r²SCAN": -0.17}, {"member": "S", "HSE06": 0.78, "HISS": 1.0, "TASK": 0.42, "r²SCAN": 0.45}, {"member": "Se", "HSE06": 0.89, "HISS": 1.13, "TASK": 0.58, "r²SCAN": 0.57}, {"member": "Ti", "note": "In HSE06's charge +1 and 0 the passivant isn't bonded to Ti209, as it is in the rest. A level between the two sorts moves the passivant, which may have a barrier. Bare: In HSE06 these atoms have left their sites in the clean stack, by up to 2.7 Å: in charge +1 and 0, Ti209 and Ge91. The energies and levels of such a charge include that rearrangement. With the passivant: In HSE06 these atoms have left their sites in the clean stack, by up to 2.2 Å: in charge +1 and 0, Ti209. The energies and levels of such a charge include that rearrangement.", "HSE06": 0.22, "HISS": 0.22, "TASK": 0.07, "r²SCAN": 0.11}], "agreement": {"margin": 0.05, "HISS against HSE06": {"on_each_member's_sign": {"agree": 3, "disagree": 2, "too_close_to_tell": 3}, "on_each_pair's_order": {"agree": 22, "disagree": 0, "too_close_to_tell": 6}, "mean_difference": 0.157, "mean_absolute_difference_as_percent_of_the_mean_size": 54.5, "mean_absolute_difference_in_changes_between_members_as_percent_of_their_mean_size": 18.9}, "TASK against HSE06": {"on_each_member's_sign": {"agree": 7, "disagree": 0, "too_close_to_tell": 1}, "on_each_pair's_order": {"agree": 23, "disagree": 0, "too_close_to_tell": 5}, "mean_difference": -0.278, "mean_absolute_difference_as_percent_of_the_mean_size": 96.1, "mean_absolute_difference_in_changes_between_members_as_percent_of_their_mean_size": 34.2}, "r²SCAN against HSE06": {"on_each_member's_sign": {"agree": 7, "disagree": 0, "too_close_to_tell": 1}, "on_each_pair's_order": {"agree": 22, "disagree": 0, "too_close_to_tell": 6}, "mean_difference": -0.205, "mean_absolute_difference_as_percent_of_the_mean_size": 71.0, "mean_absolute_difference_in_changes_between_members_as_percent_of_their_mean_size": 23.8}}}]}